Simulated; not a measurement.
{"step": "BHF* → BF* + H*", "face": "Mo(110)", "about": "Part of a network of reactions for the thermal atomic layer deposition of Mo on itself. The slab was cut from the crystal at rev-vdW-DF2's lattice (a = 3.149 Å), and is 6.7 Å thick, with its lowest 50% of atoms held. In rev-vdW-DF2's tests of this slab with Cl, CO and an adatom, a finer k-mesh than the energies' moved an energy of adsorption by up to 0.03 eV (1.5%), a wider cell (where the site was the same) by 0.02 eV (0.8%), and more held layers by 0.02 eV (0.9%), where the percentages are of those energies' mean size. ", "method": "Plane-wave PAW DFT in our DFT code. rev-vdW-DF2 made the structures and vibrations, from starts that learned potentials proposed, and r²SCAN+rVV10, optB88-vdW and RPBE are single points on those structures. optB88-vdW is close kin to rev-vdW-DF2, so their agreement shows little, and RPBE has no dispersion, so it binds large fragments too weakly. A star marks what is adsorbed. Each fragment is alone in its cell on a clean face, where a film that grows is crowded and rough. Energies are electronic, with no zero-point energy unless they say so. The slab is Mo64, with its lowest 32 atoms held, in a cell of 1.12 nm² by 22.5 Å, with a dipole correction. Its k-mesh is 2×2 shifted for structures and 3×3 for energies, which are extrapolated from a Gaussian smearing of 0.2 eV. Each energy had a search for lower electronic states. rev-vdW-DF2's also tested for a magnet, and the other methods have spin only where it found one. Wavenumbers are with the slab held still, so by the reduced mass the stretch of a bond to one of its atoms is too low, by up to about half where that atom is much the lighter. Reactants and products are each at their lowest found, and apart, from runs that aren't among those timed here. Atoms count as bonded within 1.22 times the sum of their covalent radii plus 0.1 Å, and hollows of different stacking aren't told apart.", "search": "The learned potential PET-MAD began 18 scans and 40 guesses with the bonds half made, and refined the lowest, which it also tried at 24 other places. Another learned potential climbed from 32 copies of the lowest tops. DFT tried 1 of the lowest paths, and a lower one may exist. Moves between sites and conformers are taken to be faster than the step. One calculator jumped between all these structures, which is the likely cause of any warning on its trajectory's energy.", "known_errors": ["Against 15 barriers of small molecules on Ru, Rh, Ir and NiAl, derived from measurements (three are those of functionals that match molecular beams, one of them RPBE), the mean absolute error was 0.41 eV (46% of the mean size) in rev-vdW-DF2, 0.50 (55%) in r²SCAN+rVV10, 0.35 (39%) in optB88-vdW and 0.16 (18%) in RPBE. On average rev-vdW-DF2 put the 7 from the gas 0.56 eV (77%) too low, the 5 splittings on the surface 0.29 eV (31%) too low and the 3 recombinations 0.28 eV (22%) too high. In rev-vdW-DF2, 29 differences between them of over 0.2 eV (0.87 on average) were 58% off, and 86% had the right sign. So rev-vdW-DF2 missed our pass mark (0.2 eV and 25%, with differences under 50% off and 85% right in sign). RPBE met it. Trends between faces are barely tested. No measured case had a halogen, a precursor or a large ligand, or was on Mo or a silicide.", "A random 162 steps were searched again on PET-MAD alone, about three times as hard and from another seed. In rev-vdW-DF2 its top was over 0.1 eV lower (about 14% of a typical barrier) in 24, and that much higher in 11. Only 10 of the lower ones were converged saddles that lead to the products, and those were at most 0.5 eV lower.", "As a test of the program alone, VASP made r²SCAN+rVV10 single points on the same structures for 1099 steps of smaller fragments without spin. Its barriers differed from our DFT code's by a mean 0.004 eV (0.6% of their mean size), and by at most 0.03."], "outcome": "The top is a saddle that was converged on DFT's forces, with a negative curvature along its mode. DFT relaxations from its two sides gave the structures before and after it. Those could stop at 0.05 eV/Å, so either may be a shelf and no true minimum.", "top_above_the_reactants_eV": {"rev-vdW-DF2": 0.06, "r²SCAN+rVV10": 0.04, "optB88-vdW": 0.08, "RPBE": 0.07, "range": "0.04 eV, of values near zero (0.04 eV without RPBE)"}, "reaction_energy_eV": {"rev-vdW-DF2": -0.26, "r²SCAN+rVV10": -0.29, "optB88-vdW": -0.25, "RPBE": -0.24, "range": "0.05 eV, 19% of their mean size (0.04 eV without RPBE)", "signs": "agree"}, "rates": {"about": "By transition-state theory, at kT/h over the highest in free energy of the top and the two sides, with no tunnelling, diffusion or count of equivalent paths. Where two fragments meet, a constant is per site, and is to be multiplied by both coverages. The adsorbate's atoms vibrate harmonically on a rigid slab, with imaginary modes and those under 50 cm⁻¹ raised to that, which understates the entropy of what is loosely bound.", "°C": [200, 300, 400], "forward": {"rev-vdW-DF2_zero_point_change_to_the_top_eV": -0.07, "rev-vdW-DF2_prefactor_over_the_top_at_300_°C_per_s": "3.1e+12", "log10_rate_constant_per_s": {"rev-vdW-DF2": [12.6, 12.6, 12.6], "r²SCAN+rVV10": [12.8, 12.8, 12.8], "optB88-vdW": [12.3, 12.4, 12.4], "RPBE": [12.5, 12.5, 12.5], "range": [0.5, 0.4, 0.4], "range_without_RPBE": [0.5, 0.4, 0.4]}}, "backward": {"rev-vdW-DF2_zero_point_change_to_the_top_eV": -0.02, "rev-vdW-DF2_prefactor_over_the_top_at_300_°C_per_s": "6.0e+12", "log10_rate_constant_per_s": {"rev-vdW-DF2": [9.6, 10.2, 10.6], "r²SCAN+rVV10": [9.5, 10.1, 10.5], "optB88-vdW": [9.4, 10.0, 10.5], "RPBE": [9.7, 10.3, 10.7], "range": [0.3, 0.3, 0.2], "range_without_RPBE": [0.2, 0.2, 0.1]}}}, "in_rev-vdW-DF2": {"apart": {"BHF*": "B to 4 Mo; H to 1 Mo", "BF*": "B to 4 Mo", "H*": "H to 3 Mo"}, "along_the_path": {"before": {"eV_against_the_top_on_the_structures_mesh": -0.06, "parting_B1–H2_Å": 1.35, "bonded": "B to 4 Mo; H to 1 Mo"}, "top": {"eV_against_the_top_on_the_structures_mesh": 0.0, "parting_B1–H2_Å": 1.61, "bonded": "B to 4 Mo; H to 2 Mo"}, "after": {"eV_against_the_top_on_the_structures_mesh": -0.24, "parting_B1–H2_Å": 2.51, "bonded": "B to 4 Mo; H to 3 Mo"}}, "at_the_top": {"bonds_to_the_slab_Å": {"B1–Mo(s)": [2.23, 2.27, 2.59, 2.75], "H2–Mo(s)": [1.86, 2.1]}, "own_bonds_Å": {"B1–F3": 1.34}, "bader_charge_e": -0.71, "bader_charges_e": {"B1": 0.5, "H2": -0.36, "F3": -0.84}, "work_function_eV": {"clean": 4.84, "with_it": 5.08}, "d_band_centre_of_the_bonded_atoms_when_clean_eV": -0.21, "largest_move_of_a_slab_atom_Å": 0.09, "wavenumbers_cm-1": "241i 96 168 263 296 436 715 1184 1467", "structure_Å": "B1 0.00 0.00 1.58; H2 0.31 -1.57 1.43; F3 0.06 0.18 2.90; Mo(s) -0.88 -1.33 0.02; Mo(s) -1.71 1.22 0.07; Mo(s) 1.89 -1.31 0.07; Mo(s) 1.01 1.29 0.00"}}, "run_times": ["a search for a fragment's poses with the learned potential PET-MAD (67 atoms): 118 s on 16 vCPUs (AMD EPYC).", "a search for a step's saddles with the learned potential PET-MAD (67 atoms): 398 s on 16 vCPUs (Intel Xeon).", "rev-vdW-DF2 search for a saddle and its ends in our DFT code, with the learned potential PET-MAD choosing the steps (67 atoms): 286 s on 16 vCPUs (AMD EPYC).", "rev-vdW-DF2 relaxation of a slab in our DFT code (64 atoms): 29 s on 16 vCPUs (AMD EPYC).", "rev-vdW-DF2 single point on a slab in our DFT code, with a search for lower electronic states, 3 runs (64 to 67 atoms): 19 to 242 s each on 16 vCPUs (AMD EPYC).", "r²SCAN+rVV10 single point on a slab in our DFT code, with a search for lower electronic states, 2 runs (64 to 67 atoms): 123 to 147 s each on 16 vCPUs (AMD EPYC).", "optB88-vdW single point on a slab in our DFT code, with a search for lower electronic states, 2 runs (64 to 67 atoms): 37 to 42 s each on 16 vCPUs (AMD EPYC).", "RPBE single point on a slab in our DFT code, with a search for lower electronic states, 2 runs (64 to 67 atoms): 32 to 37 s each on 16 vCPUs (AMD EPYC).", "searches for saddles and their ends with a learned potential, and not DFT (67 atoms): 16 s on one shared H100.", "rev-vdW-DF2 force constants of an adsorbate by finite differences in our DFT code (67 atoms): 355 s on 16 vCPUs (Intel Xeon)."]}